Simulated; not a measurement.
{"formula": "HoFe5P3", "space_group": "Pnma", "property": "altermagnetism and spin splitting", "method": {"name": "r²SCAN", "program": "Our DFT code and BoltzTraP2 26.3.1", "known_error": "Its classing of a given order agreed with a second analysis for all 137 antiferromagnets in our tests, and r²SCAN overstated the largest splitting by 40% in the one metal that we set against photoemission (Yang et al., arXiv:2405.12575)."}, "notes": ["The class leaves out the moments of the 4f electrons that are held in the core, and so holds only while those have no order of their own.", "The remaining notes are on the crystal's structure and ground state.", "Ho is calculated as trivalent, with its 4f electrons held in the core, so their moment and levels are left out. Its PAW file is pslibrary's, regenerated with an added f projector that was set by agreement with VASP.", "r²SCAN puts the magnetic metals Cr, Fe and Co too low in energy beside many of their compounds, so one that has been made can seem unstable, most of all where that element is among its competing phases.", "r²SCAN can give a metal moments that are too large, or that the real one lacks, and can choose the wrong order."], "structure": {"cell": {"a": 12.261, "b": 3.613, "c": 10.719}, "sites": [["Ho", "4c", 0.2079, 0.25, 0.0869], ["Fe", "4c", 0.1832, 0.25, 0.7893], ["Fe", "4c", 0.19, 0.25, 0.3801], ["Fe", "4c", 0.435, 0.25, 0.9633], ["Fe", "4c", 0.4764, 0.25, 0.2203], ["Fe", "4c", 0.4962, 0.25, 0.5892], ["P", "4c", 0.1161, 0.25, 0.5878], ["P", "4c", 0.3784, 0.25, 0.7619], ["P", "4c", 0.3795, 0.25, 0.4121]], "relaxed_in": "r²SCAN", "starting_structure": "a calculated one from the Materials Project"}, "values": {"is_altermagnet_without_4f_moments": true, "largest_spin_moment_within_a_sphere_without_4f_moments_μB": 2.9, "wave_type": "d", "mean_splitting_in_the_top_1_eV_of_filled_states_eV": 0.023, "mean_splitting_in_the_bottom_1_eV_of_empty_states_eV": 0.015, "largest_splitting_in_those_filled_states_eV": 0.138, "largest_spin_polarisation_of_a_current_percent": 7, "is_clearly_below_other_sorts_of_order": null, "best_other_order_less_best_altermagnet_meV_per_magnetic_atom": 26}, "ground_state": {"method": "r²SCAN", "program": "our DFT code", "energy_above_hull_meV_per_atom": 11, "magnetic_order_without_4f_moments": "antiferromagnetic"}, "notes_on_the_results": {"notes": ["In the calculated order, spins are parallel out to 2.76 Å, and opposed in all of the Fe3–Fe4 pairs at 2.80 Å and in all of the Fe2–Fe4 pairs at 2.83 Å. An element's sites are numbered as they come in the structure. The real crystal's pattern can be another.", "It is an altermagnet, of d-wave type. No translation or inversion takes one spin's atoms to the other's, but a twofold screw rotation does. So the two spins' bands are split, with a sign that changes across two surfaces through Γ. Of the orders that were searched, the best that isn't an altermagnet lies 52 meV per Fe higher. An order that alternates from cell to cell is no altermagnet. For each of the 7 distinct ways to double the cell, the one that is most like this order was also run, with no atom moved from this order's own relaxed structure. The lowest of those, which alternates across the (100) planes, lies 26 meV per Fe higher. The energy that is given for the best other order counts the lowest of the doubled cells too.", "The splittings leave out spin–orbit coupling, and are between each band and the same band of the other spin at its k-point. A mean splitting is over a mesh of 251 k-points that is skewed to keep off the planes where symmetry allows no splitting. The largest splitting found in the top 1 eV of the filled states is 0.14 eV, between −0.52 and −0.38 eV from the Fermi level, at a point near k = (0.33, 0.13, 0.2). Bands are paired in order of energy, which understates a splitting where they cross. By BoltzTraP2, at 300 K and with one relaxation time for both spins, a current is polarised by up to 7%, one way along [1 0 1] and the other way along [1 0 −1]. Here k is in the reciprocal axes of the conventional cell."]}, "run_times": {"this_property": ["Our DFT code, r²SCAN single point with band energies (36 atoms, 180 k-points, bands at 125 k-points, spin-polarised): 4.0 min on 16 vCPUs (Intel Xeon).", "BoltzTraP2, band interpolation and Boltzmann transport for one spin (36 atoms, 18 bands, 128 irreducible k-points): 2 s on 16 vCPUs (AMD EPYC).", "Our DFT code, r²SCAN single point, 8 runs (spin-polarised): from 44 s (36 atoms, 96 k-points) to 5.9 min (72 atoms, 48 k-points) on 16 vCPUs (AMD EPYC), summing to 19 min.", "Together these used 6.2 vCPU-hours."]}}